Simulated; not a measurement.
{"formula": "AmTe", "space_group": "Fm-3m", "property": "relaxed structure and formation energy", "method": {"name": "r²SCAN+rVV10", "program": "dft", "known_error": "On compounds of Pa to Cm in our tests, with or without rVV10, it missed over 50 measured formation enthalpies by 0.07 to 0.08 eV per atom and 147 volumes by 2.2% on average."}, "notes": ["DFT took every step of the relaxation. No distortion of lower symmetry was looked for, except any that an order of spins or orbitals brings, so the crystal may be unstable against one.", "The values with spin–orbit coupling rest on a further run, with no atom moved and the spins started along c. All the others leave it out. With Pa to Cm we haven't tested the coupling's effect on the formation energy against measurement, and it can differ much between functionals and between programs.", "The hull is built from a list of measured and predicted phases of these elements, in the same method. Most of those were relaxed by a learned potential and then loosely by DFT, which in a few left the potential's cell as it was.", "In our tests the cohesive energies of Th to Cm missed by up to 1 eV per atom.", "The density takes Am's mass number as 243.", "The states at the Fermi level are averaged over about 0.1 eV.", "Nearly all the compounds of Am from which the hull is built are copies of like elements' compounds, so a missing competing phase is likelier than usual.", "A partly filled 5f shell has several states in r²SCAN, and a calculation can end in one that is up to 0.1 eV per atom above the lowest, with another gap and another ranking of the magnetic orders. In our tests, r²SCAN's volumes for metals with moments on americium ran from 4 to 15% too large. In our tests against measurement, r²SCAN bound trivalent americium too weakly, by about 0.8 eV for each Am atom, and tetravalent by 0.4. So it can make americium divalent where it really isn't.", "The moments on americium are the spins alone, without the orbital moment. In trivalent americium, the usual kind, the orbital moment cancels the spin, so americium may really have no moment.", "Americium has no stable isotope, so this crystal is radioactive.", "r²SCAN+rVV10 can give a metal moments that are too large, or that the real one lacks, and can choose the wrong order."], "structure": {"cell": {"a": 6.417}, "sites": [["Am", "4a", 0, 0, 0], ["Te", "4b", 0.5, 0.5, 0.5]], "relaxed_in": "r²SCAN+rVV10", "before_relaxation": {"source": "a guess, made by putting other elements into another crystal's structure, with its cell estimated from like compounds, by learned potentials and a fit to DFT's volumes", "space_group": "Fm-3m", "cell": {"a": 6.47}, "sites": [["Am", "4a", 0, 0, 0], ["Te", "4b", 0.5, 0.5, 0.5]]}}, "values": {"formation_energy_eV_per_atom": -1.71, "energy_above_hull_meV_per_atom": 0, "cohesive_energy_eV_per_atom": 4.27, "band_gap_eV": 0.0, "states_at_fermi_level_per_eV_per_atom": 0.2, "unenhanced_sommerfeld_coefficient_mJ_per_K2_per_mol_of_atoms": 0.48, "density_g_per_cm3": 9.32, "volume_Å3_per_atom": 33.03, "magnetic_order": "ferromagnetic", "kind_of_order_is_decided_in_this_method": true, "net_moment_μB_per_formula_unit": 7.0, "formation_energy_with_spin_orbit_eV_per_atom": -1.646, "band_gap_with_spin_orbit_eV": 0.0, "states_at_fermi_level_with_spin_orbit_per_eV_per_atom": 0.33, "dimensions_of_bonding": 3, "is_polar": false, "nearest_neighbours_Å": {"Am–Te": 3.21}, "neighbours": {"Am": "6 Te at 3.21 Å [AmTe₆ octahedron]", "Te": "6 Am at 3.21 Å"}, "lowest_mixture_of_other_formulas": [{"formula": "Am5Te6", "space_group": "C2/m", "share_of_atoms": 0.611, "formation_energy_eV_per_atom": -1.602, "structure_is_by_analogy": true}, {"formula": "Am4Te3", "space_group": "I-43d", "share_of_atoms": 0.389, "formation_energy_eV_per_atom": -1.438, "structure_is_by_analogy": true}], "energy_above_that_mixture_meV_per_atom": -172}, "notes_on_the_results": {"notes": ["Through its 6 Te, Am shares edges with 12 Am, and corners with 6 Am (Am–Te–Am 180°).", "The formation energy is relative to double hcp Am (antiferromagnetic in r²SCAN+rVV10, unlike the real metal) and trigonal Te.", "Another structure of this formula, one built by analogy with a form of SmTe, in space group P6_3/mmc, lies 36 meV per atom above the crystal.", "The relaxed crystal is itself among the listed phases, one built by analogy with a form of EuTe.", "It has no gap, as the valence and conduction bands overlap, by at least 0.51 eV. DFT can miss strong correlation in the 5f bands of americium, so the real states at the Fermi level may be quite different.", "With spin–orbit coupling it has no gap, as the valence and conduction bands, of both spins together, overlap by at least 0.68 eV. Without it there is none, as they overlap by at least 0.51 eV. The two overlaps come from different k-points, so a change in them needn't all be the coupling's."]}, "run_times": {"relaxation_and_ground_state": ["r²SCAN+rVV10 single point, 5 runs (spin-polarised): from 10 s (2 atoms, 9×9×9 k-mesh, light settings) to 31 s (4 atoms, 512 k-points, light settings) on 4 vCPUs (Intel Xeon), summing to 93 s.", "r²SCAN+rVV10 single point, 3 runs (8 atoms, spin-polarised): from 18 s (256 k-points, light settings) to 75 s (1,024 k-points) on 16 vCPUs (Intel Xeon), summing to 2.0 min.", "r²SCAN+rVV10 relaxation (2 atoms, 11×11×11 k-mesh, spin-polarised, 4 steps): 53 s on 4 vCPUs (Intel Xeon).", "r²SCAN+rVV10 relaxation, 5 runs (spin-polarised): from 19 s (2 atoms, 15×15×15 k-mesh, 2 steps) to 4.3 min (8 atoms, 1,024 k-points, 4 steps) on 16 vCPUs (Intel Xeon), summing to 6.3 min.", "r²SCAN+rVV10 single point with band energies, 4 runs (2 atoms, 16×16×16 k-mesh, spin-polarised): from 28 s (bands at 132 k-points) to 53 s (bands at 346 k-points) on 4 vCPUs (Intel Xeon), summing to 2.6 min.", "r²SCAN+rVV10 single point with density of states (2 atoms, 13×13×13 k-mesh, spin-polarised): 37 s on 4 vCPUs (Intel Xeon).", "r²SCAN+rVV10+SOC single point with density of states (2 atoms, 13×13×13 k-mesh): 91 s on 16 vCPUs (Intel Xeon).", "r²SCAN+rVV10+SOC single point with band energies (2 atoms, 13×13×13 k-mesh, bands at 13 k-points): 3.8 min on 4 vCPUs (Intel Xeon).", "Together these used 3.2 vCPU-hours."]}}